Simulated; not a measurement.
{"property": "capture of carriers at a defect's level", "host": "β-Ga₂O₃", "formula": "Ga2O3", "space_group": "C2/m", "defect": "Zn on a site of Ga next to an interstitial Li", "symbol": "Zn_Ga–Li_i", "level": "(+1/0)", "lies_on": "site 1 of Ga's 2 kinds (4 O at a mean 1.84 Å in the crystal)", "method": "Every value is calculated by DFT, and not measured, in our plane-wave PAW DFT code. Each is under its method's name: the screened hybrid HSE06; DD-r²SCAN, which is r²SCAN with a share of 1/ε∞ = 0.265 of unscreened exact exchange; the middle-range hybrid HISS; or plain r²SCAN, whose gap is too narrow. The cell has 170 sites, on r²SCAN's lattice, with one mean-value k-point and smooth cutoffs centred on 510 eV (HSE06 and HISS) and 540 eV (DD-r²SCAN and r²SCAN). Each charge's start came from a search of many sites, shapes and spins in r²SCAN and HSE06, on an earlier build. HSE06 relaxed those starts. To find two states that a downhill path joins, one charge's structure is then given the other charge and relaxed. Each method relaxed both states at those spins, and followed each along the line through the minima, with closed shells kept unpolarised. Lower electronic states were searched for at both minima's structures, and not at the other points. The points take a looser SCF tolerance than the default, which moved a test's energy by under 0.2 meV. Where the carrier leaves its orbital on the defect, the difference of the two curves is extended as a straight line. Levels have Kumagai and Oba's correction (Phys. Rev. B 89, 195205), and count from that method's own band edges. The ions beyond the cell are added, as a second vibration that a point charge displaces, to the relaxation energies, Huang–Rhys factors, light, barriers and cross-sections. Cross-sections follow Alkauskas, Yan and Van de Walle (Phys. Rev. B 90, 075202), on each method's anharmonic curves. All take HSE06's electron–phonon coupling with the bands within 26 meV of the edge, uncorrected for the cell's charge, and a point charge's Sommerfeld factor at HSE06's harmonic mean mass. That analysis is by our own code. There is no spin–orbit coupling, dispersion term, vibrational entropy or narrowing of the gap by vibrations.", "lab_check": {"result": "This kind missed most of the marks that were set before it was compared with measurements. Only its levels passed. The figures are HSE06's, mostly for Si, Ge and GaN, and no gate oxide or silicon nitride was checked.", "levels": "Passed in HSE06 and DD-r²SCAN, and missed in the other two. 55 of 57 were found, and missed by 0.13 eV on average (10% of the gap), and by up to 0.67. DD-r²SCAN's missed by 0.13, HISS's by 0.18 and r²SCAN's by 0.28. Differences within a host missed by 0.14 eV, which is 90% of their mean size, though those over 0.2 eV had the right sign in 93% of pairs. The only three in oxides (Ga₂O₃ and ZnO) were all about 0.4 eV too shallow (34 to 71% of their depth). HSE06's gaps of GaN and AlN are 8% too narrow, and the other hybrids' 5 to 16% too wide. Oxides' gaps may be further off.", "relaxation_energies": "Missed. 20 were too large by 0.17 eV on average (53% of the measured mean), as an offset and not a factor, and the other hybrids' were larger still. In GaN about 0.07 eV of that comes from how the measured ones are defined. Changes within a host were good to 28%, and those over 0.1 eV had the right sign in 96% of pairs. Ten phonon energies were 37% too low, largely as they leave out the ions beyond the cell.", "light": "Missed. All 16 energies were too low, by 0.45 eV on average (17%; DD-r²SCAN's missed by 12% and HISS's by 11%) and by up to 1.3 in ZnO, though changes over 0.2 eV within a host all had the right sign. Ten widths in GaN were within 11% on average, but their order was unreliable.", "cross_sections": "Missed badly. 30 of 44 got a value. The 16 that release under three times their relaxation energy were off by a median factor of 10, and by up to 10⁵. The other 14 were off by a median factor of about 6,000, and by up to 10¹⁰ or more, nearly all too low, as were all 7 at attractive centres.", "barriers": "Missed. The cross-sections' own had a value for only 11, which missed by 0.02 eV on average, or as much as their size. Of the 16 classical barriers on the curves, 8 were under 0.1 eV, and the rest were 0.12 to 2.3 eV. So a high barrier or a small cross-section here doesn't show that the real capture is slow."}, "known_error": "A random sample, of 69 levels of 25 defects, was repeated in HSE06 in a cell about twice as large, at one k-point. In gaps over 2 eV the levels moved by 0.3% of the gap on average, the relaxation energies by 1.5% of their mean and the barriers by 5% of theirs. In narrower gaps those were 1.3%, 7% and 27%, the last mostly in a few cases. Cross-sections typically moved under twofold, but at worst by over 10⁵ (in Ge). By the later, fuller set of those repeats, about one in nine distances between the minima, and one in seven Huang–Rhys factors, moved by 10% or more. Searching 26 crossings in all coordinates changed their barriers by about 20% of their mean, and lowered 5 by over 0.1 eV. In a small cell, VASP's HSE06 repeated 172 sums of the two relaxation energies to 0.3% of their mean in the wider gaps, and to 0.5% in the narrower. In one more it ended in another electronic state, and was 55% higher. A barrier that rests on an extended curve is rough. Searching 61 defects again, with three times the random moves, found a lower state at 7 of their 183 stable charges (4%).", "definitions": "Q is the mass-weighted distance along the straight line from the higher charge's minimum (x = 0) to the lower's (x = 1). A charge's relaxation energy is its energy at the other's structure above its own minimum. Its phonon energy is from the cell's curvature along Q about that minimum, and its Huang–Rhys factor counts the phonons in its relaxation. A barrier on the curves is the least classical energy at which the two states meet, with the carrier at its band's edge. Tunnelling or a crossing off the line can make a real activation energy far lower, and a repulsive centre's field adds to it. Marcus's is (released − λ)²/4λ, for the mean relaxation energy λ, where the two are within twofold. A capture is inverted if it releases more than the final charge's relaxation energy. Light's energies are vertical ones, between the level and that band's edge. They're given where they lie in the gap and both charges keep the carrier on the defect, and don't show that it glows. A width is at half height, for a Gaussian. It takes one vibration along the line for all those in the cell, and so is narrower than they would give wherever soft and stiff ones both take part. A cross-section is for direct capture by many phonons alone, into one final structure, and is the coefficient over √(3kT/m), with the density-of-states mass. It leaves out capture through excited or hydrogen-like states, other vibrations, Auger capture and light, so a real one can be far larger. The carrier is taken to be in its band, though many oxides trap holes by themselves. A host's atom between the sites, with an empty site beside it, has sometimes just swung aside by about 1 Å, with its bonds whole. A small v is a vacancy.", "notes_with_values_in_HSE06_unless_they_name_another_method": ["In this host HSE06 traps a hole with no defect, about 0.24 eV from its band's edge. So a defect binds one only by as much as its level is deeper than that.", "Some of these results are doubtful; see the notes after them."], "band_gap_eV": {"HSE06": 4.21, "DD-r²SCAN": 5.54, "HISS": 5.39, "r²SCAN": 3.02}, "level_above_valence_band_eV": {"HSE06": 0.59, "DD-r²SCAN": 1.28, "HISS": 1.07, "r²SCAN": -0.03}, "distance_between_the_minima_u½Å": {"HSE06": 2.31, "DD-r²SCAN": 2.44, "HISS": 2.53, "r²SCAN": 1.73}, "longest_move_of_an_atom_Å": {"HSE06": 0.25, "DD-r²SCAN": 0.22, "HISS": 0.21, "r²SCAN": 0.16}, "part_of_each_relaxation_energy_from_ions_beyond_the_cell_eV": 0.3, "states": [{"charge": 1, "net_spin_μB": 1, "structure_in_HSE06": "One Zn lies on a 4-fold site of Ga, with 4 O at 1.85 to 2.02 Å and 1 Li at 2.28 Å. One Li lies between the sites, with 4 O at 1.74 to 2.12 Å, 1 Ga at 2.27 Å and 1 Zn at 2.28 Å. Those two atoms are 2.28 Å apart.", "relaxation_is_a_rough_one_from_an_extended_curve_in": "HSE06 and r²SCAN", "relaxation_energy_eV": {"HSE06": 0.99, "DD-r²SCAN": 1.15, "HISS": 1.23, "r²SCAN": 0.69}, "phonon_energy_meV": {"HSE06": 37, "DD-r²SCAN": 36, "HISS": 35, "r²SCAN": 25}, "Huang_Rhys_factor": {"HSE06": 22.0, "DD-r²SCAN": 28.0, "HISS": 30.0, "r²SCAN": 19.0}}, {"charge": 0, "net_spin_μB": 0, "structure_in_HSE06": "One Zn lies 0.34 Å from a 4-fold site of Ga, with 4 O at 1.85 to 2.05 Å and 1 Li at 2.28 Å. One Li lies between the sites, with 4 O at 1.74 to 2.09 Å, 1 Ga at 2.27 Å and 1 Zn at 2.28 Å. Those two atoms are 2.28 Å apart.", "relaxation_energy_eV": {"HSE06": 1.42, "DD-r²SCAN": 1.41, "HISS": 1.46, "r²SCAN": 0.89}, "phonon_energy_meV": {"HSE06": 40, "DD-r²SCAN": 41, "HISS": 41, "r²SCAN": 40}, "Huang_Rhys_factor": {"HSE06": 32.0, "DD-r²SCAN": 31.0, "HISS": 33.0, "r²SCAN": 19.0}}], "electron_capture": {"reaction": "Zn_Ga–Li_i(+1) + e⁻ → Zn_Ga–Li_i(0)", "centre": "attractive", "energy_released_eV": {"HSE06": 3.62, "DD-r²SCAN": 4.26, "HISS": 4.32, "r²SCAN": 3.05}, "barrier_rests_on_an_extended_curve_in": "r²SCAN", "barrier_on_the_curves_eV": {"r²SCAN": "0.6 to 1.0, by where the extension begins"}, "Marcus's_barrier_eV": {"HSE06": 1.21, "DD-r²SCAN": 1.73, "HISS": 1.64, "r²SCAN": 1.63}, "emitted_light_eV": {"HSE06": 2.2, "DD-r²SCAN": 2.85, "HISS": 2.85, "r²SCAN": 2.17}, "its_width_at_0_K_eV": {"HSE06": 0.68, "DD-r²SCAN": 0.63, "HISS": 0.63, "r²SCAN": 0.6}, "absorbed_light_that_frees_the_carrier_eV": {"DD-r²SCAN": 5.4}, "doubts_on_the_cross_section": "The coupling along the line is very weak, as it is where symmetry forbids it, so other vibrations, or a band just past the edge, may carry the capture. An attractive centre often captures much faster through its hydrogen-like states.", "direct_multiphonon_cross_section_at_300_K_cm²": {"HSE06": 1.4e-23, "DD-r²SCAN": "under 1e-24", "HISS": "under 1e-24"}, "in_HSE06": {"coupling_eV_per_u½Å": 0.0019, "coupling_taken_at": "Zn_Ga–Li_i(+1)", "Sommerfeld_factor_at_300_K": 7.7, "coefficient_at_300_K_cm³_per_s": 3.2e-16, "cross_section_cm²": {"150 K": 1.1e-24, "450 K": 1.6e-22}, "its_activation_energy_near_300_K_eV": 0.14}}, "hole_capture": {"reaction": "Zn_Ga–Li_i(0) + h⁺ → Zn_Ga–Li_i(+1)", "centre": "neutral", "energy_released_eV": {"HSE06": 0.59, "DD-r²SCAN": 1.28, "HISS": 1.07, "r²SCAN": -0.03}, "barrier_rests_on_an_extended_curve_in": "HSE06, DD-r²SCAN and r²SCAN", "barrier_on_the_curves_eV": {"HSE06": 0.05, "DD-r²SCAN": 0.01, "HISS": 0.01}, "Marcus's_barrier_eV": {"HSE06": 0.08, "DD-r²SCAN": 0.0, "HISS": 0.01, "r²SCAN": 0.21}, "emitted_light_eV": {"DD-r²SCAN": 0.14}, "absorbed_light_that_frees_the_carrier_eV": {"HSE06": 2.01, "DD-r²SCAN": 2.7, "HISS": 2.54, "r²SCAN": 0.86}, "doubts_on_the_cross_section": "A value over 1.1e-14 cm² passes what s-wave scattering allows at 300 K, so it only shows that the capture is very fast.", "direct_multiphonon_cross_section_at_300_K_cm²": {"HSE06": 3.4e-15, "DD-r²SCAN": 2e-14, "HISS": 1.7e-14, "r²SCAN": 5.8e-18}, "its_range_among_the_hybrids_in_decades": 0.8, "in_HSE06": {"coupling_eV_per_u½Å": 0.028, "coupling_taken_at": "Zn_Ga–Li_i(+1)", "Sommerfeld_factor_at_300_K": 1.0, "coefficient_at_300_K_cm³_per_s": 2.1e-08, "cross_section_cm²": {"150 K": 3.7e-15, "450 K": 3.4e-15}, "its_activation_energy_near_300_K_eV": 0.0}}, "agreement_between_methods": {"the_level_lies": {"in the gap's lower half": "HSE06, DD-r²SCAN and HISS", "outside the gap": "r²SCAN"}, "the_lower_barrier_on_the_curves_is": {"the hole's": "HSE06, DD-r²SCAN and HISS"}, "the_electron's_capture_is": {"inverted": "HSE06, DD-r²SCAN, HISS and r²SCAN"}, "the_hole's_capture_is": {"not inverted": "HSE06, HISS and r²SCAN", "inverted": "DD-r²SCAN"}, "range_of_λ_among_the_hybrids_as_percent_of_its_mean": 11}, "atoms_in_HSE06": {"orbital_that_takes_the_carrier": "By Löwdin's projections at x = 0.5 and one k-point, which can make like atoms differ, it has 53% on O5 (mostly p) and 25% on O7 (mostly p), and 4% on the half of the atoms that is furthest from the defect.", "bonds_and_near_distances_that_change_most_Å_from_+1_to_0": ["O5–O7 2.30 → 2.79", "O5–Ga3 2.002 → 1.868", "Ga5–O7 2.032 → 1.939", "O5–Ga2 1.894 → 1.800", "O5–Zn1 1.919 → 1.855", "Ga4–O7 1.894 → 1.837", "Ga6–O7 1.886 → 1.835"], "columns": "atom | place at x = 0, in Å from the defect's middle | move to x = 1, in Å | moments at x = 0 and 1, in μB | Bader charges likewise", "nearest_atoms": ["Zn1 | 1.03 0.04 0.47 | 0.05 -0.05 0.01 | 0.01 0.00 | 1.32 1.31", "Li1 | -1.03 -0.04 -0.47 | 0.03 0.02 0.04 | 0.00 0.00 | 0.87 0.87", "O1 | 0.43 -0.02 -1.42 | -0.01 0.01 -0.02 | 0.01 0.00 | -1.38 -1.39", "O2 | 1.90 1.66 0.69 | 0.00 -0.01 -0.01 | 0.00 0.00 | -1.32 -1.33", "O3 | -2.17 -1.48 -0.23 | 0.02 0.01 0.00 | 0.00 0.00 | -1.38 -1.38", "O4 | -2.15 1.44 -0.23 | 0.00 0.01 0.00 | 0.00 0.00 | -1.38 -1.38", "O5 | 1.81 -1.66 0.91 | 0.08 -0.01 -0.23 | 0.57 0.00 | -0.94 -1.33", "O6 | -0.64 -0.02 1.61 | 0.01 0.01 0.01 | 0.00 0.00 | -1.36 -1.36", "Ga1 | -2.64 -0.01 1.14 | 0.01 -0.01 0.01 | 0.00 0.00 | 2.02 2.02", "O7 | 1.26 -1.53 3.14 | -0.07 0.01 0.24 | 0.32 0.00 | -1.14 -1.34", "Ga2 | 0.74 -3.12 0.35 | 0.07 0.06 -0.01 | 0.01 0.00 | 1.98 1.98", "Ga3 | 3.81 -1.54 0.99 | -0.07 -0.01 -0.05 | 0.01 0.00 | 2.05 2.05", "O8 | 1.20 1.49 3.36 | -0.01 0.00 0.01 | 0.00 0.00 | -1.33 -1.34", "Ga4 | 2.23 0.01 3.65 | -0.03 -0.02 0.01 | 0.00 0.00 | 1.97 1.97", "Ga5 | -0.76 -1.51 2.98 | 0.06 0.00 0.03 | 0.00 0.00 | 2.04 2.04", "O9 | 4.01 -3.05 -0.19 | 0.10 -0.04 -0.02 | 0.02 0.00 | -1.33 -1.34", "Ga6 | 2.22 -3.08 3.64 | -0.04 0.04 0.01 | 0.00 0.00 | 1.98 1.98"]}, "curves_in_HSE06": {"columns": "x | Q in u½Å | the cell's energy in eV above its own minimum, of Zn_Ga–Li_i(+1) | of Zn_Ga–Li_i(0). Brackets mark a point that the curve leaves out, as one charge's electrons are changing their state there or before it, and a dash one that wasn't obtained.", "points": ["-1.36 | -3.14 | 2.648 | (7.153)", "-1.07 | -2.47 | 1.451 | (5.643)", "-0.75 | -1.74 | 0.643 | 3.916", "-0.42 | -0.96 | 0.175 | 2.406", "0.00 | 0.00 | 0.000 | 1.125", "0.25 | 0.58 | 0.052 | 0.612", "0.50 | 1.16 | 0.195 | 0.264", "0.75 | 1.73 | 0.401 | 0.064", "1.00 | 2.31 | (0.593) | 0.000", "1.37 | 3.16 | (0.781) | 0.131", "1.79 | 4.14 | – | 0.588", "2.23 | 5.16 | – | 1.388", "2.71 | 6.26 | – | 2.588"]}, "host_crystal": {"primitive_cell_Å": ["0.0000 3.0398 0.0000", "-1.3888 0.0000 5.6410", "6.1283 -1.5199 0.0022"], "supercell_matrix": [[-2, -2, -1], [-4, 1, 0], [1, -1, -2]], "nearest_image_Å": 12.6, "means_over_directions_in_r²SCAN": {"optical_permittivity": 3.78, "static_permittivity": 11.0, "mean_longitudinal_optical_phonon_meV": 80}, "masses_of_one_band_and_valley_in_HSE06": {"electron": {"density_of_states": 0.27, "harmonic_mean": 0.27}, "hole": {"density_of_states": 3.7, "harmonic_mean": 3.6}}}, "notes_on_the_results": {"notes_with_values_in_HSE06_unless_they_name_another_method": ["This Zn_Ga–Li_i(0) lies 0.07 eV above the lowest that was found at that charge, which lies on site 2 of Ga's 2 kinds (6 O at a mean 2.00 Å in the crystal). The level between the two charges' lowest states, which needs a change of site, is at 0.52 eV from the valence band's edge.", "In r²SCAN the level lies outside the gap, so one of the two charges would give up its carrier to a band."]}, "run_times": ["HSE06 relaxation and search for lower electronic states in our DFT code, 4 runs (171 atoms): 22 to 49 s each on one H100.", "HSE06 in our DFT code: both charges' relaxations, the points of both curves, and the searches for lower electronic states (171 atoms): 204 s on one H100.", "HSE06 relaxation of the perfect supercell, and band edges in the primitive cell, in our DFT code (170 atoms): 19 s on one H200.", "HSE06 electron–phonon couplings with the band edges in our DFT code (171 atoms): 156 s on one H100.", "DD-r²SCAN in our DFT code: both charges' relaxations, the points of both curves, and the searches for lower electronic states (171 atoms): 291 s on one H100.", "DD-r²SCAN relaxation of the perfect supercell, and band edges in the primitive cell, in our DFT code (170 atoms): 17 s on one H200.", "HISS in our DFT code: both charges' relaxations, the points of both curves, and the searches for lower electronic states (171 atoms): 287 s on one H100.", "HISS relaxation of the perfect supercell, and band edges in the primitive cell, in our DFT code (170 atoms): 51 s on one H200.", "r²SCAN in our DFT code: both charges' relaxations, the points of both curves, and the searches for lower electronic states (171 atoms): 979 s on 32 vCPUs (AMD EPYC 9755).", "r²SCAN relaxation of the perfect supercell, and band edges in the primitive cell, in our DFT code (170 atoms): 20 s on 32 vCPUs (AMD EPYC)."]}